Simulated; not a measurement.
{"step": "O–H → H on another O, sought towards the channel's middle, in a cell of charge +1", "site": "one of the stack's own O atoms", "place": "3.9 Å into the amorphous In₃GaZn₂O₈ from interface 2, amorphous In₃GaZn₂O₈ over amorphous HfO₂", "stack": "amorphous HfO₂ on amorphous In₃GaZn₂O₈", "series": ["a proton's hop in amorphous In₃GaZn₂O₈, towards the channel's middle, in a stack of amorphous HfO₂ on amorphous In₃GaZn₂O₈, by its depth at interface 2, amorphous In₃GaZn₂O₈ over amorphous HfO₂"], "model": "The clean cell has 260 atoms and is 11.0 × 11.0 Å in the plane. It repeats 14 Å of amorphous In₃GaZn₂O₈ and 12 Å of amorphous HfO₂, with no vacuum. The periodic stack has 14 Å of amorphous In₃GaZn₂O₈ and 12 Å of amorphous HfO₂, with two abrupt interfaces and no hydrogen. Both glasses were melted and quenched together, with walls to keep their cations from mixing, on the learned potential NEP89, and then annealed on the learned potential PET-MAD, while a restraint kept the layers from polarising along the normal. This one was chosen from 8 that r²SCAN relaxed, by their energies, gaps, built-in fields and odd coordinations. It was quenched as InGaZnO₄, and In then replaced half of the Ga, evenly in depth and on the sites with more neighbours. r²SCAN aged it by keeping whichever of 812 local disturbances lowered it, and relaxed its atoms and its period at a fixed area. The glass rearranged on that replacement, with atoms moving by up to 2.3 Å, so a site may have other neighbours than in the InGaZnO₄ stack. The disorder of so small a cell leaves a built-in field of about 0.4 V/nm in the amorphous In₃GaZn₂O₈, in r²SCAN. It is one model of many possible local structures.", "method": "Plane-wave PAW DFT in our DFT code, with waves that fade out about a cutoff of 510 eV and end at 561, the one k-point (¼, ¼, ¼) and 0.01 eV of Gaussian smearing. A model of springs sketched routes for this step, with its possible partners and the sides from which they meet. A learned potential followed those, and proposed 2 routes. The meta-GGA r²SCAN took a single point at each one's top, and relaxed the ends of each, with all atoms free in a fixed lattice. It ran a climbing-image nudged elastic band of five inner images on 1 of them. The screened hybrid HSE06 then relaxed that route's ends and band again. The values in the double range-separated hybrid HISS are single points on HSE06's structures. A charge's periodic images are removed by this study's own solution of Komsa and Pasquarello's model for layered dielectrics. A band edge is the bulk's in the same functional, lined up by the potential in its layer. Every functional's start, top and end were solved with a search for lower electronic states. This is one step at one site of one model, and another mechanism can be lower. The energies have no vibrations, tunnelling or temperature.", "known_errors": "Against 10 measured activation energies of H₂'s reaction with dangling bonds and of the H's loss, with zero-point terms, HSE06 was 0.35 eV off on average (16% of their size). That missed our marks, but beat predicting no change between like cases. The others' mean misses were: HISS 0.36 eV (17%), r²SCAN 0.39 eV (18%). At the Si and Ge of a channel, its barriers counted from H₂ in the gas were on average 0.33 eV too low (21%), and its energies to free an H atom 0.48 eV too high (18%). Some of the measured barriers count from H₂ dissolved in the oxide, which could move that first error by 0.1 eV (6%) either way. Those are all in Si, SiGe, SiC or SiO₂, and no other material's, passivant's or step's energy was checked. In 162 cases drawn at random, a wider search from another seed found a top over 0.1 eV lower in r²SCAN for 11, by up to 1.05 eV (65% of its barrier). In 124 cases, VASP's r²SCAN barrier on the same structures differed by 0.01 eV on average (0.9%).", "notes": ["In r²SCAN another route's end, with the products placed otherwise, lies 0.19 eV under this one's, so the barrier from there is that much higher."], "conventions": "The reaction energy is the end's less the start's. Each is this route's own local minimum, with the reactants or the products side by side, and their lowest form can lie well under it. Atoms keep their numbers in the clean stack, but for added ones and the site's own H, which follow those, and z runs across the layers. Each near atom is given in one periodic image, so a bond may cross the cell's edge. An IAO charge is an atom's charge in our DFT code's intrinsic atomic orbitals. This thin cell's gap is wider than the bulk's, so it can hold a carrier on atoms that it would leave in a thick layer.", "bonds_in_HSE06": {"broken": ["O93–H261"], "formed": ["O253–H261"]}, "barrier_eV": {"HSE06": 0.22, "HISS": 0.27, "r²SCAN": 0.18}, "reverse_barrier_eV": {"HSE06": 1.09, "HISS": 1.17, "r²SCAN": 1.07}, "reaction_energy_eV": {"HSE06": -0.87, "HISS": -0.89, "r²SCAN": -0.89}, "agreement_of_the_functionals": {"spread_of_the_barrier": "0.09 eV, or 41% of HSE06's barrier", "all_give_the_reaction_energy_one_sign": true}, "paths": {"HSE06": {"distance_along_it_angstrom": [0.0, 0.66, 1.13, 1.63, 2.09, 2.56, 3.02], "uncorrected_energy_eV": [0.0, 0.21, -0.07, -0.39, -0.66, -0.83, -0.89], "lengths_angstrom": {"O93–H261": [0.99, 1.23, 1.73, 2.17, 2.56, 2.88, 3.07], "O253–H261": [1.64, 1.19, 0.98, 0.96, 0.97, 0.98, 0.99]}}, "r²SCAN": {"distance_along_it_angstrom": [0.0, 0.65, 1.14, 1.61, 2.12, 2.52, 3.0], "uncorrected_energy_eV": [0.0, 0.18, -0.11, -0.4, -0.69, -0.85, -0.91], "lengths_angstrom": {"O93–H261": [1.0, 1.24, 1.74, 2.16, 2.58, 2.86, 3.08], "O253–H261": [1.63, 1.2, 0.99, 0.97, 0.97, 0.98, 1.0]}}}, "hydrogen's_vibrations_in_r²SCAN": {"moving_atoms_with_all_others_held": ["H261"], "harmonic_modes_per_cm": {"start": [836, 1184, 2959], "top": ["842i", 1117, 1595], "end": [971, 1127, 3034]}, "zero_point_energy_to_add_eV": {"barrier": {"H": -0.141, "D": -0.099}, "reverse_barrier": {"H": -0.15, "D": -0.106}, "reaction_energy": {"H": 0.009, "D": 0.007}}}, "rates": {"about": "Estimates as (kT/h) exp(−barrier/kT), with any zero-point term above, and with no entropy or tunnelling. They are for atoms that already lie as at that end, so the supply of a reactant isn't in them. A barrier under 0.15 eV has none, nor has a path with no top between its ends, or an end that is held or that lies over a dip. The isotope ratio is from the harmonic partition functions of the modes above. An error of 0.1 eV is a factor of 18 at 125 °C, and of 6 at 400 °C.", "reverse at 125 °C": {"log10_per_second": {"HSE06": 1.0, "HISS": 0.0, "r²SCAN": 1.3}, "spread_in_decades": 1.3, "rate_over_that_with_D_for_every_moving_H": 3.8}, "reverse at 400 °C": {"log10_per_second": {"HSE06": 6.1, "HISS": 5.5, "r²SCAN": 6.3}, "spread_in_decades": 0.8, "rate_over_that_with_D_for_every_moving_H": 2.3}}, "electrons_in_HSE06": {"gap of amorphous In₃GaZn₂O₈, eV": 2.26, "start": {"iao_charges": {"H261": 0.35, "O93": -0.76, "O253": -0.93}}, "top": {"iao_charges": {"H261": 0.35, "O93": -0.81, "O253": -0.89}}, "end": {"iao_charges": {"H261": 0.39, "O93": -0.82, "O253": -0.8}}}, "ends_in_HSE06": {"start": [{"atom": "H261", "bonds_angstrom": {"O93": 0.991}}, {"atom": "O93", "bonds_angstrom": {"H261": 0.991, "In37": 2.189, "In6": 2.288}, "bond_angles_degrees": [97.0, 101.4, 104.3]}, {"atom": "O253", "bonds_angstrom": {"Ga8": 1.847, "Zn56": 2.041, "In24": 2.176}, "bond_angles_degrees": [107.5, 111.8, 140.6]}], "end": [{"atom": "H261", "bonds_angstrom": {"O253": 0.989}}, {"atom": "O93", "bonds_angstrom": {"In24": 2.135, "In37": 2.141, "In6": 2.254, "In32": 2.273}, "bond_angles_degrees": [95.1, 96.3, 97.4, 100.6, 128.5, 129.1]}, {"atom": "O253", "bonds_angstrom": {"H261": 0.989, "Ga8": 1.885, "Zn56": 2.097, "In24": 2.485}, "bond_angles_degrees": [100.7, 101.7, 103.2, 112.9, 114.3, 120.5]}]}, "near_atoms_in_HSE06_angstrom": {"start": {"H261": [0.17, 0.2, -0.28], "O253": [-0.26, -0.78, 0.96], "O93": [0.23, 0.49, -1.22], "In24": [-1.14, -1.49, -0.91], "Zn56": [1.2, 0.46, 1.64], "In37": [-0.2, 2.61, -0.87], "O116": [0.53, 2.33, 1.12], "O118": [2.71, 0.53, 0.4], "In6": [2.48, 0.56, -1.64], "Ga8": [-1.01, -1.62, 2.42], "O77": [-2.99, -0.7, -0.42], "O185": [-2.72, 1.63, 1.79], "In1": [-3.54, 1.2, -0.08], "O231": [-1.39, -1.25, -3.07], "In32": [-0.55, 0.66, -3.63], "O203": [2.91, -1.35, -2.17], "O75": [1.54, 1.47, -3.4], "O119": [-1.34, -3.37, 1.97], "O70": [-0.9, 2.63, -2.91], "O112": [0.21, -1.66, 3.81], "O235": [1.82, -3.19, 2.09], "O211": [-2.61, -1.15, 3.27], "O233": [1.08, -0.9, -4.23], "In29": [-3.13, 0.93, 3.68]}, "top, those over 0.1 Å from the start": {"H261": [0.0, 0.0, 0.0], "O253": [-0.18, -0.69, 0.95], "O93": [0.15, 0.39, -1.16], "In24": [-1.14, -1.48, -1.03], "Zn56": [1.32, 0.53, 1.69], "In37": [-0.2, 2.5, -0.85], "O231": [-1.4, -1.3, -3.19], "O119": [-1.29, -3.28, 1.89]}, "end, those over 0.1 Å from the start": {"H261": [-1.22, 0.27, 1.31], "O253": [-0.56, -0.47, 1.23], "O93": [0.13, 0.41, -1.45], "In24": [-1.08, -1.31, -1.05], "In37": [-0.2, 2.45, -0.89], "In6": [2.36, 0.53, -1.69], "Ga8": [-1.08, -1.66, 2.58], "O185": [-2.6, 1.53, 1.75], "O231": [-1.4, -1.3, -3.28], "O211": [-2.68, -1.17, 3.35]}}, "run_times": ["r²SCAN relaxation in our DFT code (260 atoms): 135 s on 16 vCPUs (AMD EPYC).", "r²SCAN single point with a search for lower states in our DFT code, 4 runs (260 to 261 atoms): 209 to 294 s each on 32 vCPUs (AMD EPYC).", "sketches of the reaction's routes from a model of springs: 4 s on 2 vCPUs (AMD EPYC).", "searches for saddles and their ends with a learned potential, and not DFT (261 atoms): 19 s on one shared H100.", "r²SCAN single point in our DFT code, 2 runs (261 atoms): 93 to 140 s each on 16 vCPUs (AMD EPYC).", "r²SCAN relaxation of a reaction's end in our DFT code, 4 runs (261 atoms): 214 to 297 s each on 16 vCPUs (AMD EPYC).", "r²SCAN elastic band in our DFT code (261 atoms): 746 s on 32 vCPUs (AMD EPYC).", "HSE06 relaxation in our DFT code (260 atoms): 35 s on one H200.", "HSE06 single point with a search for lower states in our DFT code (260 atoms): 1,199 s on 32 vCPUs (AMD EPYC).", "HSE06 relaxation of a reaction's end in our DFT code, 2 runs (261 atoms): 19 to 20 s each on one H200.", "HSE06 elastic band in our DFT code (261 atoms): 122 s on one H100.", "HSE06 single point with a search for lower states in our DFT code, 2 runs (261 atoms): 59 to 65 s each on one H200.", "HSE06 single point with a search for lower states in our DFT code (261 atoms): 69 s on one H100.", "HISS single point with a search for lower states in our DFT code, 3 runs (261 atoms): 91 to 103 s each on one H100.", "HISS single point with a search for lower states in our DFT code (260 atoms): 1,479 s on 32 vCPUs (AMD EPYC).", "r²SCAN displacements of hydrogen in our DFT code, 3 runs (261 atoms): 306 to 421 s each on 16 vCPUs (AMD EPYC)."]}